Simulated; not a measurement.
{"formula": "Dy3CuGeS7", "space_group": "P6_3", "property": "surface energy and band edges", "of": {"face": "(1 0 -1 0)", "termination": "S, with S at 0.48 Å and Dy at 1.03 Å beneath it as cut"}, "method": {"name": "r²SCAN on a slab, with HSE06 for the band edges that are marked so", "program": "our DFT code", "known_error": "In our tests on ten faces, ionisation energies were on average 0.4 eV off in HSE06 and 0.8 in r²SCAN, and up to 1.1 and 1.7 too low (MgO), and seven faces' affinities 0.3 and 0.4 eV off on average, and up to 0.9 and 1.2; the surface energy is untested."}, "notes": ["The cut breaks 14.0 Dy–S (2.80 to 3.02 Å) bonds per nm², for the two new faces together.", "The band edges leave out the 4f levels of Dy, which may really lie in the gap and set the ionisation energy or the affinity.", "The slab is bare and stoichiometric. A learned potential (PET-OMat) chose its cut and starting positions, from which r²SCAN relaxed it, with its middle held. A reconstruction may have been missed.", "The remaining notes are on the crystal's structure and ground state.", "Dy is calculated as trivalent, with its 4f electrons held in the core, so their moment and levels are left out. Its PAW file is pslibrary's, regenerated with an added f projector that was set by agreement with VASP.", "r²SCAN puts Cu's and Ag's filled d levels too high, so such a compound's gap is typically 0.6 to 1.1 eV too narrow, and can close."], "structure": {"cell": {"a": 9.822, "c": 5.837}, "sites": [["Dy", "6c", 0.1357, 0.3582, 0], ["Cu", "2a", 0, 0, 0.0665], ["Ge", "2b", "1/3", "2/3", 0.4181], ["S", "2b", "1/3", "2/3", 0.7933], ["S", "6c", 0.1013, 0.2586, 0.5451], ["S", "6c", 0.0982, 0.577, 0.2587]], "relaxed_in": "r²SCAN", "starting_structure": "a calculated one from the Materials Project", "slab": {"atoms": 72, "thickness_A": 25.5, "surface_cell": {"a": 5.84, "b": 9.82, "gamma": 90.0}}}, "values": {"surface_energy_J_per_m2": 0.68, "ionisation_energy_eV": 5.82, "electron_affinity_eV": 3.69, "ionisation_energy_hse06_eV": 6.29, "electron_affinity_hse06_eV": 3.43, "gap_at_face_eV": 2.13, "tensile_surface_stress_averaged_over_directions_N_per_m": 1.1, "outer_atoms_move_out_from_slab_middle_A": {"S": -0.03}}, "ground_state": {"method": "r²SCAN", "program": "our DFT code", "energy_above_hull_meV_per_atom": 0, "magnetic_order_without_4f_moments": "none"}, "notes_on_the_results": {"notes": ["Another cut of this face gives 0.74 J/m²."]}, "run_times": {"this_property": ["The learned potential PET-OMat, first guess at the structure, which DFT may not use (24 atoms): 9 s on 4 vCPUs (AMD EPYC).", "The learned potential PET-OMat, screening and relaxations of candidate slabs, 4 runs (at most 128 atoms): from 56 s (1 face) to 7.3 min (14 faces) on 16 vCPUs, summing to 12 min.", "Our DFT code, r²SCAN relaxation in a fixed cell, 9 runs (cell with vacuum): from 27 s (48 atoms, 6 k-points, 5 steps) to 10 min (144 atoms, 6 k-points, 8 steps) on 16 vCPUs (AMD EPYC), summing to 19 min.", "Our DFT code, r²SCAN single point, 29 runs: from 15 s (48 atoms, 6 k-points, cell with vacuum) to 19 min (120 atoms, 30 k-points, cell with vacuum) on 16 vCPUs (AMD EPYC), summing to 97 min.", "Our DFT code, r²SCAN single point, 5 runs (24 atoms): from 23 s (36 k-points) to 41 s (28 k-points) on 4 vCPUs (AMD EPYC), summing to 2.6 min.", "Our DFT code, r²SCAN single point with band energies, 3 runs (cell with vacuum): from 99 s (72 atoms, 12 k-points, bands at 18 k-points) to 7.8 min (144 atoms, 6 k-points, bands at 14 k-points) on 16 vCPUs (AMD EPYC), summing to 11 min.", "Our DFT code, r²SCAN single point with band energies (24 atoms, 36 k-points, bands at 1 k-point): 24 s on 4 vCPUs (AMD EPYC).", "Our DFT code, HSE06 single point with band energies (24 atoms, 36 k-points, bands at 3 k-points): 6.3 min on 16 vCPUs (AMD EPYC).", "Our DFT code, HSE06 single point, 3 runs (48 atoms, cell with vacuum): from 18 min (6 k-points) to 36 min (9 k-points) on 16 vCPUs (AMD EPYC), summing to 76 min.", "Our DFT code, HSE06 single point (96 atoms, 2 k-points, cell with vacuum): 63 min on 32 vCPUs (Intel Xeon).", "Together these used 92 vCPU-hours.", "These runs were for 8 cuts of its faces together."]}}